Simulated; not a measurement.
{"formula": "C14H9CuNO5", "space_group": "P2_1", "property": "magnetic ground state among collinear orders", "method": {"name": "r²SCAN+rVV10", "program": "dft", "known_error": "On insulators without a U in our tests, it told rightly whether a magnet has a net moment or is an antiferromagnet in 124 of 135, missed measured ordered moments by 0.4 μB on average, and gave an order to 9 of 22 that really have none. Its competing phases and elements may have used any of our builds. Put on one zero, their energies agreed within 0.13 meV per atom in nine of ten, but about one magnetic run in fifty ended in another state."}, "notes": ["The moments are spins alone, and a site's is that within a sphere whose radius is about 0.4 of its atom's shortest bond.", "A label such as O1 counts that element's sites, in the structure's order.", "r²SCAN binds monovalent Cu in oxides too weakly against divalent Cu and the metal, by about 0.1 eV for each Cu atom in our test against measurement. So it makes Cu₂O unstable against CuO and Cu, though the real one is stable.", "Without a U, the gap in r²SCAN+rVV10 of a compound with moments on an open d shell can be several times too narrow."], "caution": "Some of these results are doubtful; see the notes after them.", "structure": {"cell": {"a": 8.053, "b": 5.285, "c": 13.422, "beta": 98.33}, "sites": [["N", "2a", 0.0916, 0.0047, 0.2306], ["H", "2a", -0.0179, 0.7266, 0.3062], ["H", "2a", 0.0454, 0.5309, 0.0346], ["H", "2a", 0.0561, 0.2339, 0.4104], ["H", "2a", 0.1425, 0.5993, 0.7348], ["H", "2a", 0.1772, 0.9656, 0.8537], ["H", "2a", 0.1735, 0.3325, 0.5845], ["H", "2a", 0.1836, 0.6502, 0.2764], ["H", "2a", 0.3402, 0.5432, 0.4305], ["H", "2a", 0.4446, 0.6349, 0.6103], ["Cu", "2a", 0.4519, 0.4124, 0.8669], ["C", "2a", 0.047, 0.6523, 0.7801], ["C", "2a", 0.0657, 0.8495, 0.847], ["C", "2a", 0.0578, 0.3844, 0.0916], ["C", "2a", 0.1089, 0.7982, 0.3046], ["C", "2a", 0.1419, 0.1005, 0.4526], ["C", "2a", 0.188, 0.8775, 0.4085], ["C", "2a", 0.1965, 0.2281, 0.098], ["C", "2a", 0.2055, 0.1556, 0.5517], ["C", "2a", 0.2213, 0.0372, 0.1736], ["C", "2a", 0.3009, 0.7142, 0.4651], ["C", "2a", 0.312, 0.987, 0.6099], ["C", "2a", 0.3092, 0.2459, 0.0205], ["C", "2a", 0.3605, 0.7655, 0.5654], ["C", "2a", 0.3749, 0.0434, 0.7187], ["O", "2a", 0.263, 0.388, 0.9455], ["O", "2a", 0.3302, 0.2624, 0.7487], ["O", "2a", 0.3447, 0.8911, 0.1932], ["O", "2a", 0.4411, 0.1152, 0.0247], ["O", "2a", 0.4587, 0.8853, 0.772]], "relaxed_in": "r²SCAN+rVV10", "starting_structure": "a measured one from the Crystallography Open Database"}, "values": {"magnetic_order": "ferromagnetic", "kind_of_order_is_decided_in_this_method": false, "net_moment_μB_per_formula_unit": 1.0, "magnetisation_T": 0.041, "site_moments_μB": {"Cu": 0.69, "O1": 0.06, "O2": 0.06, "O3": 0.05, "O4": 0.05}, "list_of_orders": [{"order": "spins opposed in none of the Cu–Cu pairs at 4.42 Å, all at 8.05 Å and none at 10.33 Å", "energy_meV_per_magnetic_atom": 0.0}, {"order": "spins opposed in none of the Cu–Cu pairs at 4.42 Å, all at 8.05 Å and all at 10.33 Å", "energy_meV_per_magnetic_atom": 0.0}, {"order": "parallel spins", "energy_meV_per_magnetic_atom": 0}, {"order": "spins opposed in none of the Cu–Cu pairs at 4.42 Å, none at 8.05 Å and all at 10.33 Å", "energy_meV_per_magnetic_atom": 0.0}, {"order": "spins opposed in all of the Cu–Cu pairs at 4.42 Å, none at 8.05 Å and all at 10.33 Å", "energy_meV_per_magnetic_atom": 2.8}]}, "ground_state": {"method": "r²SCAN+rVV10", "program": "dft", "energy_above_hull_meV_per_atom": 222}, "notes_on_the_results": {"notes": ["By their coarse meshes of k-points, the list's energies can be several meV off.", "The magnetic order is undecided, since the lowest states are too close to rank with confidence. One of them has opposed spins and no net moment, and the values are for another.", "This is the lowest state found from 11 collinear starts. The list's distances and energies, per Cu, are from rougher runs with fewer k-points, on the structure relaxed from parallel spins. With the full k-points, and relaxed only where that promised a gain, the best other state lies within 0.1 meV per Cu of it. The list leaves out further states, from +1.4 up."]}}